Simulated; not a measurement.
{"formula": "BaYAgSe2S", "space_group": "Cmcm", "property": "lattice thermal conductivity", "of": {"temperature_K": 600}, "method": {"name": "the phonons' Boltzmann equation with three-phonon, four-phonon and isotope scattering, and wave-like tunnelling between branches, on forces from r²SCAN+rVV10", "program": "The DFT code, phono3py 4.13 and FourPhonon 1.3, with our own scripts for the force constants", "known_error": "In our test of r²SCAN near 300 K on 7 crystals with such strongly damped phonons, it was typically a factor of 1.4 from the measured value, and mostly too low."}, "notes": ["The crystal is taken as perfectly ordered, and any mixing of its elements on one kind of site, as in a solid solution, would usually lower the conductivity, and greatly if their masses differ widely.", "The conductivity is a mean over directions, for the perfect lattice as it is at 0 K, whether or not that survives to this temperature.", "The force constants were fitted to the forces in 118 randomly displaced supercells, with Born charges found by perturbation theory with r²SCAN.", "The strongest bonds set the cubic forces' share, which says little of a loosely held atom.", "The carriers' medians are weighted by the heat that each mode carries, and that of the free path needn't be the product of the other two. These medians follow whichever modes still carry the heat, so more scattering can raise them.", "Branches are counted from the lowest at each wavevector.", "The phonons' mesh has 750 wavevectors, and a listed mode's share of the heat is that of all its equivalent wavevectors together. The modes nearest Γ also stand for the longer waves that the mesh misses, so their shares, and those of the lowest frequencies, depend on the mesh. The four-phonon rates are sampled at random, so the lifetime and share of a mode that is scattered mostly that way can be far off.", "Tunnelling between branches is in the conductivity, and is left out of the shares of the heat and of the medians.", "Wavevectors q are in the reciprocal axes of the conventional cell.", "The remaining notes are on the crystal's structure and ground state.", "r²SCAN+rVV10 puts Cu's and Ag's filled d levels too high, so such a compound's gap is typically 0.6 to 1.1 eV too narrow, and can close."], "caution": "Some of these results are doubtful; see the notes after them.", "values": {"conductivity_W_per_m_K": 1.2, "conductivity_by_axis_W_per_m_K": {"a": 1.5, "b": 0.92, "c": 1.3}, "isotopically_pure_conductivity_W_per_m_K": 1.2, "conductivity_in_100_nm_grains_W_per_m_K": 1.0, "conductivity_by_axis_within_one_100_nm_grain_W_per_m_K": {"a": 1.3, "b": 0.7, "c": 1.1}, "frequency_below_which_heat_is_carried_in_100_nm_grains_cm-1": {"50%": 47, "90%": 119}, "percent_of_heat_by_the_lowest_three_branches_in_100_nm_grains": 61, "lattice_thermal_diffusivity_mm2_per_s": 0.77, "isochoric_heat_capacity_MJ_per_m3_K": 1.6, "heat_carriers": {"median_free_path_nm": 14, "median_speed_km_per_s": 2.0, "median_lifetime_ps": 6.3, "percent_of_heat_capacity_that_carries_half_the_heat": 1.1}, "frequency_below_which_heat_is_carried_cm-1": {"50%": 40, "90%": 112}, "percent_of_heat_by_frequency_cm-1": {"0 to 20": 14, "20 to 40": 36, "40 to 60": 23, "60 to 80": 8, "80 to 100": 5, "100 to 120": 6, "120 to 140": 2, "140 to 160": 2, "over 160": 4}, "percent_of_heat_by_branch": {"1": 23, "2": 18, "3": 26, "4": 3, "5": 5, "6": 1, "7 to 36": 23}, "modes_that_carry_the_most_heat": [{"branch": 3, "at": "q = (0, 1/5, 0)", "equivalent_wavevectors": 2, "frequency_cm-1": 18, "speed_km_per_s": 3.7, "lifetime_ps": 52, "percent_of_heat": 3.5}, {"branch": 3, "at": "q = (1/15, 0, 0)", "equivalent_wavevectors": 2, "frequency_cm-1": 22, "speed_km_per_s": 4.1, "lifetime_ps": 32, "percent_of_heat": 3.1}, {"branch": 1, "at": "q = (1/15, 1/5, 0)", "equivalent_wavevectors": 4, "frequency_cm-1": 15, "speed_km_per_s": 2.1, "lifetime_ps": 59, "percent_of_heat": 2.6}, {"branch": 3, "at": "q = (0, 0, 1/5)", "equivalent_wavevectors": 2, "frequency_cm-1": 27, "speed_km_per_s": 4.0, "lifetime_ps": 19, "percent_of_heat": 2.2}, {"branch": 3, "at": "q = (1/15, 1/5, 1/5)", "equivalent_wavevectors": 8, "frequency_cm-1": 38, "speed_km_per_s": 3.7, "lifetime_ps": 7.4, "percent_of_heat": 1.9}, {"branch": 3, "at": "q = (1/15, 0, 1/5)", "equivalent_wavevectors": 4, "frequency_cm-1": 34, "speed_km_per_s": 3.8, "lifetime_ps": 11, "percent_of_heat": 1.9}, {"branch": 3, "at": "q = (0, 1/5, 1/5)", "equivalent_wavevectors": 4, "frequency_cm-1": 32, "speed_km_per_s": 3.8, "lifetime_ps": 11, "percent_of_heat": 1.8}, {"branch": 3, "at": "q = (1/15, 1/5, 0)", "equivalent_wavevectors": 4, "frequency_cm-1": 30, "speed_km_per_s": 4.0, "lifetime_ps": 9.9, "percent_of_heat": 1.6}], "heat_capacity_weighted_anharmonic_linewidth_percent_of_frequency": 4.5, "cubic_forces_at_classical_thermal_displacements_percent_of_harmonic": 29, "four_phonon_percent_of_heat_carrying_phonons_scattering": 16, "tunnelling_percent_of_conductivity": 12}, "structure": {"cell": {"a": 4.218, "b": 13.945, "c": 10.44}, "sites": [["Ag", "4c", 0, 0.4714, 0.25], ["Ba", "4c", 0, 0.7413, 0.25], ["Y", "4a", 0, 0, 0], ["Se", "8f", 0, 0.361, 0.0488], ["S", "4c", 0, 0.0733, 0.25]], "relaxed_in": "r²SCAN+rVV10", "starting_structure": "a calculated one from the Open Quantum Materials Database"}, "ground_state": {"method": "r²SCAN+rVV10", "program": "dft", "energy_above_hull_meV_per_atom": 0, "magnetic_order": "none"}, "notes_on_the_results": {"notes": ["The conductivity would be 19% higher without four-phonon scattering, and unchanged in the relaxation-time approximation.", "Our own correction for the longest sound waves, which phono3py's mesh samples poorly, gives 10% of the conductivity.", "The grains' walls are taken to scatter every phonon. The conductivity in grains includes 0.15 W/(m K) of tunnelling, which was calculated again with the walls' scattering added to the modes' widths. The values by axis within one grain include tunnelling.", "Tunnelling isn't calculated again for the mean values without four-phonon scattering and with one isotope of each element, but is held at 0.15 W/(m K).", "By the fitted force constants, the lowest optical mode at Γ is 55 cm⁻¹, moving the atoms mostly along a, with 57% of its kinetic energy on Ag and 35% on Ba; and the lowest mode of the waves that double the cell, at q = (0, 0, 1/2), is 34 cm⁻¹, moving the atoms mostly along b, with 29% of its kinetic energy on Se, 27% on Ba, 24% on Ag and 14% on Y. Under 40 cm⁻¹ the fit can be off by tens of cm⁻¹, and can hide a weak instability. A mode can be low because its atoms are heavy, so these shares needn't show which atom is held most loosely.", "At 600 K its phonons are strongly damped. Heat then also shifts their frequencies, which is left out, and can change the value by a third or more.", "A separate calculation of its harmonic spectrum, by frozen waves, found no imaginary mode at its own wavevectors."]}, "run_times": {"this_property": ["Drawing of randomly displaced supercells: 1 s on 4 vCPUs (Intel Xeon).", "r²SCAN+rVV10 single point, 122 runs: from 9 s (36 atoms, 8 k-points) to 72 s (60 atoms, 24 k-points) on 16 vCPUs (AMD EPYC), summing to 42 min.", "r²SCAN DFPT permittivity and Born charges with their ground state (12 atoms, 81 k-points, further k-points of its own for the field's response): 60 s on 16 vCPUs (AMD EPYC).", "phono3py and FourPhonon, phonon Boltzmann transport with three-phonon scattering and randomly sampled four-phonon processes, after a fit of force constants to given forces (12 atoms, 750 three-phonon q-points): 3.9 min on 16 vCPUs (AMD EPYC).", "Together these used 13 vCPU-hours."]}}